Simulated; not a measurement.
{"formula": "Sr2NiPtAl4", "space_group": "Amm2", "property": "Bader charges", "method": {"name": "r²SCAN, with Bader's analysis of the density", "program": "our DFT code", "known_error": "In our tests on over 100 crystals, our DFT code's and VASP's mean charges of an element differed by 0.01 e in the median, and by about 0.3 e at most, in perchlorates, where our DFT code's match a calculation with all the electrons."}, "notes": ["Sites are numbered by element in the order of the structure's list, and are given only where an element's atoms differ by 0.05 e or more.", "A Bader charge is not an oxidation state: in a salt it's usually smaller, and in an alloy it also counts how the atoms share the space.", "Our own script averages the atoms' charges, and gives any maximum of the density on a bond between two like atoms of a non-metal or metalloid to those atoms.", "Electrons between the atoms, as in an electride, count as an atom's unless the density has a maximum there.", "The values leave out spin–orbit coupling."], "values": {"mean_charges_e": {"Sr": 1.33, "Ni": -2.89, "Pt": -3.73, "Al": 0.99}, "charges_of_unlike_sites_e": {"Al1": 0.89, "Al2": 1.09}, "mean_basin_volumes_Å3": {"Sr": 20.4, "Ni": 29.2, "Pt": 38.6, "Al": 16.1}}, "structure": {"cell": {"a": 7.269, "b": 4.159, "c": 11.443}, "sites": [["Sr", "2a", 0, 0, 0], ["Sr", "2b", 0.5, 0, 0.0909], ["Ni", "2a", 0, 0, 0.2656], ["Pt", "2b", 0.5, 0, 0.8213], ["Al", "4c", 0.1805, 0, 0.7264], ["Al", "4c", 0.3023, 0, 0.3591]], "relaxed_in": "r²SCAN", "starting_structure": "a calculated one from the Open Quantum Materials Database"}, "ground_state": {"method": "r²SCAN", "program": "our DFT code", "energy_above_hull_meV_per_atom": 16, "magnetic_order": "none"}, "run_times": {"this_property": ["Our DFT code, r²SCAN single point with Bader charges (8 atoms, 540 k-points): 33 s on 4 vCPUs (AMD EPYC)."]}}